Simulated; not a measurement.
{"formula": "Pt", "space_group": "Fm-3m", "property": "relaxed structure and ground state", "method": {"name": "PBE", "program": "dft", "in_general": "The crystal is relaxed with density functional theory in a plane-wave PAW code, using PBE, a GGA functional, with spin. DFT starts from a learned potential's guess (PET-MAD or PET-OMat) where that lies near the starting structure, and from the starting structure too where the guess goes far. A few collinear magnetic orders are tried wherever a moment survives, and the relaxation keeps the starting symmetry unless such an order lowers it. All this is at 0 K, for perfectly ordered crystals, without zero-point energy, spin–orbit coupling, a Hubbard U or long-range dispersion forces."}, "values": {"volume_Å3_per_atom": 15.64, "density_g_per_cm3": 20.71, "formation_energy_eV_per_atom": 0.0, "band_gap_eV": 0.0, "magnetic_order": "none"}, "structure": {"cell": {"a": 3.97}, "sites": [["Pt", "4a", 0, 0, 0]], "relaxed_in": "PBE", "starting_structure": "a measured one from the Crystallography Open Database", "before_relaxation": {"space_group": "Fm-3m", "cell": {"a": 3.922}, "sites": [["Pt", "4a", 0, 0, 0]]}}, "measured": ["Measured at an unlisted temperature: a = 3.922 Å (Ochi et al., Inorganic Chemistry, 2013; COD 4334349). The relaxed volume is 3.7% larger."], "notes_on_the_results": {"notes": ["Relaxed Pt: space group Fm-3m, 1 atom in the primitive cell, 15.64 Å³ per atom, 20.71 g/cm³", "Neighbours: Pt has 12 Pt at 2.81 Å [cuboctahedron].", "Formation energy: 0.000 eV per atom, from fcc Pt (space group Fm-3m).", "Magnetism: no moments. No lower state came from starting with parallel or opposed spins.", "Band gap (PBE): none, so it is a metal. The density of states at the Fermi level, averaged over about 0.1 eV, is 2.09 per eV per atom."]}, "run_times": {"this_calculation": ["PBE single point, 6 runs: from 1 s (1 atom, 8×8×8 k-mesh, spin-polarised) to 4 s (2 atoms, 1,728 k-points, spin-polarised, light settings) on 4 vCPUs, summing to 12 s.", "PBE relaxation, 2 runs (1 atom): 3 s (18×18×18 k-mesh, 5 steps) and 4 s (24×24×24 k-mesh, 4 steps) on 4 vCPUs (AMD EPYC).", "PBE single point with band energies (1 atom, 14×14×14 k-mesh, bands at 376 k-points): 1 s on 4 vCPUs (AMD EPYC).", "Together these used 80 vCPU-seconds."]}}